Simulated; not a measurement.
{"material": "amorphous SiO₂/largely crystalline HfO₂ with an oxide layer of 75% Te and 25% La", "family": "dipole layers between amorphous silica and largely crystalline hafnia", "design": {"dopant": "Te", "codopant": "La", "share": 25}, "added_cations_1e14_per_cm2": {"La": 1.81, "Te": 5.44}, "method": "Learned potentials made this structure. NEP89 quenched the two films, and PET-MAD relaxed them, and then, with every mass set to 25 u, melted the middle of the stack at 5000 K, held it at 3200 K for 4.5 ps, cooled it to 1400 K in 9 ps and then to 100 K, and relaxed it. r²SCAN at 500 eV (PAW, Γ point, dipole correction) then relaxed it for up to 12 steps, towards 0.12 eV/Å. Atoms tagged 0 stayed where the potentials put them, and those tagged 2 moved as one body. The undoped stacks' and crystalline oxides' values were calculated beforehand in the DFT code, with the same PAW files. A threshold shift is the vacuum step of a blank, which is the same stack with a layer of HfO₂, less this stack's.", "check_against_measurements": "This method missed its check: for six elements, differences between mean shifts were 0.32 V off, where 0.25 was allowed and predicting no change gives 0.44. That supports a large change's direction, and not its size. The other quantities are unchecked. No measured shift was compared for Te.", "limits": "There is no silicon channel, gate metal or fixed charge, and the layer was put at the interface by hand. The potentials have no explicit long-range electrostatics. PET-MAD's energies favour large dipoles more than r²SCAN's do, so it probably exaggerates differences between layers. The slab's free faces can set its gap. The melt's height is fixed by an assumed volume for each oxide, which the added thickness mostly repeats.", "note": "This is one small glass. Its step scatters from glass to glass by 0.6 to 1.2 V, depending on the layer, so only the mean of many is a prediction. A state's shares are as the DFT code divides it among the atoms, and another division would give other shares.", "zero_of_the_shifts": "The blank only adds HfO₂ to HfO₂, which should shift nothing, yet its vacuum step lies 0.26 ± 0.05 V from that of the stack with no layer, for an unknown cause. So the zero of these shifts is unsure by about that much, and those from the blank were mostly more negative than the measured ones.", "threshold_shift_of_all_cells_V": {"mean": -0.716, "standard_error": 0.081, "cells": 128, "mean_from_the_stack_with_no_layer": -0.451}, "r2SCAN": {"vacuum_step_hafnia_less_silica_eV": -0.76, "slab_gap_eV": 3.7, "highest_filled_state_shares": {"O": 0.94, "Si": 0.0, "Hf": 0.04, "Te": 0.02, "La": 0.0}, "lowest_empty_state_shares": {"O": 0.41, "Si": 0.0, "Hf": 0.01, "Te": 0.56, "La": 0.01}, "threshold_shift_V": -0.88, "largest_force_left_eV_per_angstrom": 0.052, "dopants": {"La": {"effective_coordination_number": 5.66, "oxygen_bond_angstrom": 2.451, "share_of_its_oxygens_on_Si": 0.0, "share_of_its_oxygens_on_Hf": 0.62}, "Te": {"effective_coordination_number": 3.27, "oxygen_bond_angstrom": 1.907, "share_of_its_oxygens_on_Si": 0.11, "share_of_its_oxygens_on_Hf": 0.5}}, "Si_O_Si_bridges": 47, "oxygens_on_one_Si": 2, "O_O_bonds": 0}, "HSE06_on_that_structure": {"vacuum_step_hafnia_less_silica_eV": -0.804, "slab_gap_eV": 4.678}, "structure_from_the_learned_potentials": {"cell_angstrom": [10.5, 10.5, 30.0], "elements": "O O Si O Si O Si O O O O Si O Si O O Si O O O O O O Si O O O O Si O O O Si Si Si O O Si O O Si O Si O O Si Si O O Si O Si Si O Si Si O O O O O O O O O O O Si O O Si Si O O Hf Hf O O O Hf Hf O O O O Hf Hf O Hf O Hf Hf O O O O O O O Hf Hf O O O O O O O O O Hf Hf O O O Hf Hf O O Hf O Hf O O O O Hf O Hf Hf O Hf Hf O O O O O Hf O Hf O O O O O Te O Te O O O La O O Te Te La O O O O Te O O O Te", "tags": "00001100111011010101000000110000100001011011001110101111010001100100101011122122111212212221211121221111211112211212122221222111222112221212122111111111111111111111111", "positions_angstrom": [[2.664, 7.051, 7.484], [5.564, 3.476, 7.955], [6.219, 0.589, 6.985], [2.446, 10.055, 8.895], [4.427, 4.074, 11.812], [6.462, 10.215, 10.085], [6.163, 3.412, 6.454], [1.375, 8.033, 5.451], [6.331, 0.463, 12.556], [6.784, 6.593, 10.085], [2.744, 5.202, 15.307], [8.824, 4.387, 7.273], [5.009, 5.614, 11.824], [6.666, 2.074, 12.262], [7.292, 1.156, 8.097], [0.834, 5.356, 10.963], [5.41, 6.345, 5.961], [4.19, 7.112, 9.832], [6.736, 7.254, 5.652], [0.257, 9.736, 10.339], [0.376, 8.959, 7.702], [8.032, 5.595, 7.952], [9.531, 3.603, 8.513], [0.558, 3.048, 8.535], [3.46, 4.846, 8.533], [6.916, 9.828, 6.25], [10.181, 1.974, 14.673], [6.846, 2.234, 10.649], [0.179, 8.973, 6.104], [4.008, 6.889, 5.267], [3.392, 2.081, 8.555], [5.607, 4.732, 5.637], [1.282, 3.873, 11.415], [7.649, 8.38, 6.443], [3.836, 6.4, 8.411], [9.908, 4.815, 6.132], [5.872, 1.86, 5.988], [9.52, 10.367, 11.136], [5.21, 6.528, 7.56], [1.382, 7.63, 9.771], [9.737, 2.116, 13.143], [7.77, 8.082, 8.053], [5.41, 6.913, 10.9], [9.371, 6.852, 9.89], [9.162, 8.438, 5.805], [3.307, 0.58, 7.933], [7.99, 6.799, 9.027], [10.072, 0.695, 12.405], [0.181, 3.272, 12.454], [0.934, 4.253, 6.026], [2.798, 3.93, 12.077], [4.21, 3.451, 8.819], [7.341, 1.036, 9.678], [5.796, 8.281, 11.773], [1.14, 9.113, 9.122], [6.686, 9.651, 11.594], [0.987, 2.714, 5.405], [4.605, 3.461, 10.351], [1.383, 4.032, 7.556], [1.86, 5.415, 5.393], [4.829, 0.07, 7.681], [1.181, 2.992, 10.033], [8.896, 0.876, 10.052], [2.594, 0.757, 6.478], [7.766, 3.491, 6.473], [8.107, 2.428, 12.979], [0.278, 0.039, 5.598], [2.464, 6.873, 5.864], [7.264, 8.865, 19.011], [0.528, 1.597, 7.786], [0.291, 6.84, 10.688], [1.073, 1.298, 6.257], [4.778, 6.978, 21.09], [5.616, 6.304, 14.713], [8.797, 5.11, 20.651], [2.465, 8.71, 24.312], [0.994, 8.713, 22.919], [6.154, 3.902, 17.283], [8.965, 8.721, 22.712], [2.467, 1.708, 24.312], [8.645, 8.866, 20.628], [10.148, 10.447, 21.017], [7.281, 5.221, 19.233], [1.319, 10.461, 24.733], [4.705, 5.324, 19.051], [2.466, 5.206, 24.31], [10.383, 3.459, 23.196], [4.798, 1.805, 19.255], [7.72, 5.211, 24.296], [3.764, 6.958, 24.682], [5.129, 6.96, 23.206], [3.408, 1.75, 20.667], [3.763, 10.459, 24.687], [10.055, 3.462, 21.128], [1.806, 6.17, 17.573], [0.735, 7.254, 14.958], [8.966, 1.71, 22.714], [2.896, 7.425, 12.885], [0.998, 5.208, 22.913], [5.127, 10.46, 23.209], [3.442, 5.116, 20.64], [5.467, 0.028, 17.225], [7.588, 0.205, 20.619], [10.096, 1.453, 18.844], [3.711, 8.714, 22.726], [7.132, 1.761, 18.487], [10.108, 6.937, 20.989], [7.597, 7.08, 20.841], [2.428, 3.424, 20.314], [6.241, 8.711, 22.913], [5.13, 3.459, 23.206], [6.013, 3.508, 19.368], [8.554, 0.825, 16.471], [6.243, 1.708, 22.92], [9.695, 6.887, 17.176], [10.384, 6.96, 23.195], [3.347, 8.595, 20.538], [9.016, 6.963, 24.664], [6.573, 10.458, 24.731], [7.718, 8.711, 24.298], [8.969, 5.212, 22.711], [8.281, 5.425, 17.367], [1.319, 3.46, 24.733], [9.014, 10.463, 24.675], [3.715, 1.707, 22.726], [4.824, 10.383, 21.047], [0.902, 10.288, 19.077], [6.772, 6.85, 17.407], [7.721, 1.709, 24.302], [10.381, 10.463, 23.199], [3.763, 3.456, 24.682], [5.937, 10.491, 19.33], [8.996, 1.772, 20.559], [6.243, 5.211, 22.912], [6.574, 3.464, 24.727], [1.322, 6.957, 24.728], [1.916, 8.555, 19.023], [9.014, 3.462, 24.667], [0.553, 6.965, 19.1], [3.715, 5.206, 22.726], [6.163, 7.052, 19.446], [0.997, 1.711, 22.917], [6.575, 6.962, 24.726], [0.317, 10.284, 16.919], [9.909, 8.76, 19.032], [8.685, 3.341, 16.915], [1.038, 5.584, 15.932], [2.226, 6.664, 20.442], [3.689, 10.456, 16.517], [4.748, 8.629, 19.116], [0.075, 7.534, 12.164], [4.893, 3.541, 21.122], [8.525, 8.852, 16.851], [2.666, 0.512, 18.02], [9.826, 5.217, 18.946], [1.405, 8.255, 13.415], [7.341, 6.512, 14.054], [4.365, 6.403, 16.575], [8.21, 5.391, 15.303], [3.515, 8.617, 16.33], [2.298, 0.054, 20.592], [8.312, 9.376, 11.672], [10.288, 1.645, 16.69], [5.455, 3.107, 12.707], [7.79, 8.185, 14.772], [7.594, 3.261, 20.621], [7.08, 2.295, 16.625]]}, "structure_after_r2SCAN": {"cell_angstrom": [10.5, 10.5, 30.0], "elements": "O O Si O Si O Si O O O O Si O Si O O Si O O O O O O Si O O O O Si O O O Si Si Si O O Si O O Si O Si O O Si Si O O Si O Si Si O Si Si O O O O O O O O O O O Si O O Si Si O O Hf Hf O O O Hf Hf O O O O Hf Hf O Hf O Hf Hf O O O O O O O Hf Hf O O O O O O O O O Hf Hf O O O Hf Hf O O Hf O Hf O O O O Hf O Hf Hf O Hf Hf O O O O O Hf O Hf O O O O O Te O Te O O O La O O Te Te La O O O O Te O O O Te", "tags": "00001100111011010101000000110000100001011011001110101111010001100100101011122122111212212221211121221111211112211212122221222111222112221212122111111111111111111111111", "positions_angstrom": [[2.664, 7.051, 7.484], [5.564, 3.476, 7.955], [6.219, 0.589, 6.985], [2.446, 10.055, 8.895], [4.408, 4.084, 11.805], [6.463, 10.211, 10.068], [6.163, 3.412, 6.454], [1.375, 8.033, 5.451], [6.315, 0.476, 12.529], [6.78, 6.6, 10.077], [2.452, 5.079, 15.485], [8.824, 4.387, 7.273], [5.005, 5.618, 11.799], [6.638, 2.087, 12.235], [7.292, 1.156, 8.097], [0.83, 5.361, 10.945], [5.41, 6.345, 5.961], [4.182, 7.123, 9.824], [6.736, 7.254, 5.652], [0.245, 9.756, 10.328], [0.376, 8.959, 7.702], [8.032, 5.595, 7.952], [9.531, 3.603, 8.513], [0.558, 3.048, 8.535], [3.46, 4.846, 8.533], [6.916, 9.828, 6.25], [10.093, 2.041, 14.654], [6.804, 2.242, 10.62], [0.179, 8.973, 6.104], [4.008, 6.889, 5.267], [3.392, 2.081, 8.555], [5.607, 4.732, 5.637], [1.27, 3.881, 11.408], [7.649, 8.38, 6.443], [3.836, 6.4, 8.411], [9.908, 4.815, 6.132], [5.872, 1.86, 5.988], [9.51, 10.374, 11.139], [5.21, 6.528, 7.56], [1.377, 7.642, 9.771], [9.698, 2.14, 13.113], [7.77, 8.082, 8.053], [5.404, 6.92, 10.885], [9.371, 6.854, 9.877], [9.162, 8.438, 5.805], [3.307, 0.58, 7.933], [7.991, 6.799, 9.026], [10.052, 0.704, 12.411], [0.158, 3.281, 12.428], [0.934, 4.253, 6.026], [2.783, 3.939, 12.073], [4.21, 3.451, 8.819], [7.331, 1.04, 9.676], [5.774, 8.296, 11.752], [1.133, 9.122, 9.126], [6.676, 9.66, 11.582], [0.987, 2.714, 5.405], [4.585, 3.46, 10.352], [1.383, 4.032, 7.556], [1.86, 5.415, 5.393], [4.829, 0.07, 7.681], [1.184, 2.994, 10.027], [8.881, 0.895, 10.067], [2.594, 0.757, 6.478], [7.766, 3.491, 6.473], [8.08, 2.457, 12.924], [0.278, 0.039, 5.598], [2.464, 6.873, 5.864], [6.858, 9.138, 18.968], [0.528, 1.597, 7.786], [0.284, 6.846, 10.685], [1.073, 1.298, 6.257], [4.389, 7.25, 21.043], [5.404, 6.51, 14.605], [8.415, 5.374, 20.604], [2.056, 8.991, 24.27], [0.586, 8.994, 22.877], [5.778, 4.221, 17.194], [8.557, 9.002, 22.67], [2.058, 1.989, 24.27], [8.239, 9.162, 20.584], [9.749, 10.722, 20.988], [6.898, 5.51, 19.2], [0.911, 10.742, 24.691], [4.33, 5.598, 18.989], [2.057, 5.487, 24.268], [9.974, 3.74, 23.155], [4.386, 2.086, 19.181], [7.311, 5.492, 24.254], [3.355, 7.24, 24.64], [4.72, 7.241, 23.164], [3.032, 2.052, 20.63], [3.354, 10.74, 24.645], [9.657, 3.74, 21.087], [1.45, 6.379, 17.588], [0.502, 7.091, 14.858], [8.557, 1.991, 22.672], [2.801, 7.28, 13.001], [0.589, 5.49, 22.872], [4.718, 10.741, 23.167], [3.059, 5.4, 20.588], [5.08, 0.207, 17.154], [7.188, 0.502, 20.535], [9.7, 1.702, 18.8], [3.303, 8.995, 22.684], [6.697, 2.035, 18.36], [9.714, 7.192, 20.939], [7.197, 7.375, 20.805], [2.05, 3.713, 20.255], [5.833, 8.992, 22.871], [4.721, 3.74, 23.164], [5.619, 3.791, 19.29], [8.182, 1.144, 16.344], [5.835, 1.989, 22.878], [9.297, 7.203, 17.185], [9.976, 7.241, 23.153], [2.957, 8.873, 20.501], [8.608, 7.244, 24.622], [6.164, 10.739, 24.689], [7.31, 8.992, 24.256], [8.561, 5.493, 22.669], [7.939, 5.714, 17.34], [0.91, 3.741, 24.691], [8.606, 10.744, 24.633], [3.307, 1.988, 22.684], [4.431, 10.682, 21.002], [0.518, 10.54, 19.024], [6.403, 7.118, 17.345], [7.312, 1.99, 24.26], [9.972, 10.744, 23.157], [3.355, 3.737, 24.64], [5.523, 10.773, 19.266], [8.621, 2.042, 20.523], [5.835, 5.492, 22.87], [6.166, 3.745, 24.685], [0.913, 7.238, 24.686], [1.518, 8.813, 19.006], [8.605, 3.743, 24.626], [0.155, 7.238, 19.069], [3.307, 5.487, 22.684], [5.777, 7.336, 19.415], [0.589, 1.992, 22.875], [6.166, 7.243, 24.684], [-0.106, 10.528, 16.893], [9.515, 9.043, 19.01], [8.304, 3.627, 16.888], [0.769, 5.573, 16.037], [1.838, 6.936, 20.418], [3.329, 10.567, 16.421], [4.351, 8.921, 19.095], [0.057, 7.554, 12.145], [4.516, 3.823, 21.063], [8.097, 9.146, 16.818], [2.298, 0.651, 17.886], [9.455, 5.467, 18.905], [1.337, 8.17, 13.485], [7.14, 6.734, 13.999], [4.141, 6.487, 16.464], [7.952, 5.645, 15.283], [3.194, 8.72, 16.253], [1.914, 0.367, 20.503], [8.3, 9.376, 11.656], [9.933, 1.878, 16.659], [5.426, 3.109, 12.701], [7.519, 8.42, 14.694], [7.209, 3.511, 20.514], [6.717, 2.616, 16.536]]}, "run_times": ["melt and quench of 2 cells with the learned potential PET-MAD, 64 runs (167 atoms): 2,096 to 5,328 s each on 4 vCPUs (AMD EPYC, Intel Xeon).", "r²SCAN relaxation, 128 runs (167 atoms): 142 to 1,165 s each on 16 vCPUs (AMD EPYC, Intel Xeon).", "HSE06 single point, 4 runs (167 atoms): 651 to 1,505 s each on 16 vCPUs (AMD EPYC, Intel Xeon)."]}